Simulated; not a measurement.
{"material": "P6₃/mmc MnSb(10-10) on Pm-3m FeNi₃(110)", "family": "joints between two conductors", "design": {"substrate": "FeNi3", "film": "MnSb", "fit": 1}, "method": "One abrupt interface between two stoichiometric slabs in vacuum, at 0 K, with the film strained to the substrate. Indices are on the axes of each space group's standard setting. Each crystal was relaxed beforehand in r²SCAN+rVV10 in VASP. The learned potential PET-MAD ranked its faces and endings, and with D3 chose the arrangement, and but for magnetic metals and some other magnets set the film's thinning and inner displacements and each slab's far face, which DFT holds as they are. r²SCAN+rVV10 in our DFT code (PAW, 480 eV, dipole correction) relaxed up to 6 Å on each side of the interface, and the same atoms of each slab alone, for up to three pairs of endings. The values are those of the pair with the highest work of separation less the cost of its two cuts, which is the potential's less what the bare slabs gain in DFT.", "check_against_measurements": {"summary": "The works were compared with published values for 30 pairs. The 6 pairs of solid elements, whose values rest on estimated surface energies, were 0.27 J/m² off (root mean square), but the 24 of a metal on a carbide, nitride or boride, mostly measured as liquid drops and then raised by 28% (the median by which the solid metals' calculated surface energies exceed their liquids' measured surface tensions), were 1.3 J/m² too high on average, and their differences hardly beat predicting none (1.15 against 1.26 J/m²). The work functions of 41 faces, nearly all of elements, were 0.31 eV off, and 0.11 eV too low on average. Works between other compounds, and the distance, are unchecked. About a fifth of the library was added after this comparison: most of its magnets, ordered alloys and semimetals, every crystal of over 24 atoms, and those with Pr, Nd or a noble gas.", "properties": {"work of separation": {"bar": "missed, with an error in a change of 1.18 J/m², against a bar of 0.45 and 1.44 for predicting no change", "least_change_taken_as_resolved": "1.45 J/m²"}, "contact potential": {"bar": "missed, with an error in a change of 0.41 eV, against a bar of 0.30 and 0.82 for predicting no change", "least_change_taken_as_resolved": "0.45 eV"}}}, "warnings": ["r²SCAN often makes a magnetic metal's moments too large, as it may MnSb's.", "Only one relative direction of the two magnets' spins was tried, with their net moments parallel.", "Nothing tests how far the two crystals would react in time, or whether this interface could be grown. Other faces, endings or oxygen contents can give very different values."], "caution": "Some of these results are doubtful; see the notes after them.", "substrate": {"formula": "FeNi3", "space_group": "Pm-3m", "lattice_lengths_A": [3.505, 3.505, 3.505], "face": "(110)", "cells_in_the_ending": 1, "outer_planes_before_relaxing": "Ni₂, FeNi at 1.2 Å, Ni₂ at 2.5 Å", "on_the_relaxed_bare_face": "each element's outermost atom lies at a depth of 0.0 Å for Ni and 1.1 Å for Fe", "bare_work_function_eV": 4.44}, "film": {"formula": "MnSb", "space_group": "P6_3/mmc", "lattice_lengths_A": [4.125, 4.125, 5.763], "face": "(10-10)", "cells_in_the_ending": 1, "outer_planes_before_relaxing": "Sb, Mn₂ at 1.2 Å, Sb at 2.4 Å", "on_the_relaxed_bare_face": "each element's outermost atom lies at a depth of 0.0 Å for Sb and 1.3 Å for Mn", "note": "The lattice lengths are the unstrained crystal's, and the bare levels the strained film's.", "bare_work_function_eV": 4.7}, "fit": "3 cells of MnSb(10-10) on 4 of FeNi₃(110), with [1-21-3] along [001], in 69.5 Å² and 128 atoms; the film is strained by −0.7% and −1.9% in the plane and +1.4% along its normal", "values": {"work_of_separation_J_per_m2": 2.41, "shortest_distance_across_A": 2.35, "contact_potential_eV": 0.26}, "standard_errors": {}, "definitions": {"work_of_separation_J_per_m2": "The energy to part the interface into two relaxed slabs, with the film still strained.", "shortest_distance_across_A": "The shortest distance between an atom of the substrate and one of the film.", "contact_potential_eV": "The film's work function less the substrate's, on the bare faces that join."}, "search": ["the learned potential PET-MAD, with D3's dispersion, relaxed 32 placings of 2 pairs of endings, and has a work of separation of 2.29 J/m² for this one", "FeNi₃ ends, before relaxing and in one cell of its face, in Ni₂, FeNi at 1.2 Å, Ni₂ at 2.5 Å", "MnSb ends, before relaxing and in one cell of its face, in Sb, Mn₂ at 1.2 Å, Sb at 2.4 Å", "the potential has no spin, and was given Cr in place of Fe and V in place of Mn", "in the search, ferromagnetic FeNi₃ kept its bulk's structure throughout", "in the search, magnetic MnSb kept its bulk's structure throughout"], "other_endings": ["in the same DFT with FeNi₃ ending in FeNi, Ni₂ at 1.2 Å, FeNi at 2.5 Å, which ranks 0.16 J/m² behind: contact potential +0.57 eV and work of separation 2.24 J/m², with a bare work function of 4.13 eV for FeNi₃ and Sb–Ni nearest across (its joined cell's furthest atom, of Mn, moved 1.35 Å; less sure, for a rearranged joined cell)"], "bonding": "shortest distance across 2.35 Å (Sb–Ni, the film's atom first); contacts within 1.17 times their covalent radii and 0.7 Å of both atoms' shortest: Sb–Ni 14.4 per nm² at 2.35–3.02 Å, Mn–Ni 23.0 per nm² at 2.41–3.08 Å, Sb–Fe 2.9 per nm² at 2.79–2.80 Å", "magnetism": ["bulk MnSb is ferromagnetic, with 3.8 µB on Mn and 3.7 µB for each formula unit, which came lowest from 6 collinear starts in VASP's r²SCAN before it was relaxed, by 80 meV for each magnetic atom; longer and non-collinear orders weren't tried, and the real crystal's may differ", "in our DFT code's spheres, which differ from VASP's, its magnetic atoms nearest the interface have 3.9 µB on Mn, against 3.9 µB on Mn at the bare face; inside the slab they have 3.8 µB on Mn", "with spins started as in the bulk, the joined cell has 194.0 µB, and its parts 196.9"], "moments_of_the_structures_atoms_bohr_magnetons": [3.39, 0.86, 0.81, 0.81, 3.18, 0.81, 0.8, 0.8, 3.19, 0.82, 0.81, 0.81, 3.18, 0.81, 0.78, 0.79, 3.2, 0.82, 0.69, 0.6, 3.38, 0.87, 0.81, 0.81, 3.18, 0.81, 0.8, 0.8, 3.18, 0.82, 0.81, 0.81, 3.17, 0.81, 0.79, 0.78, 3.12, 0.77, 0.61, 0.69, 3.38, 0.86, 0.81, 0.81, 3.18, 0.81, 0.8, 0.8, 3.18, 0.82, 0.8, 0.81, 3.18, 0.81, 0.78, 0.79, 3.12, 0.82, 0.58, 0.71, 3.39, 0.87, 0.81, 0.81, 3.18, 0.81, 0.8, 0.8, 3.19, 0.82, 0.81, 0.8, 3.17, 0.81, 0.79, 0.78, 3.2, 0.77, 0.71, 0.57, -0.21, 3.97, 3.97, -0.16, -0.17, 3.76, 3.76, -0.17, -0.16, 3.75, 3.76, -0.19, -0.15, 3.92, 3.61, -0.04, -0.21, 3.96, 3.97, -0.16, -0.16, 3.77, 3.77, -0.17, -0.16, 3.75, 3.69, -0.16, -0.15, 3.61, 3.91, -0.04, -0.21, 3.97, 3.96, -0.16, -0.16, 3.76, 3.76, -0.16, -0.16, 3.7, 3.75, -0.16, -0.15, 3.52, 3.5, -0.09], "structure": {"cell_A": [[7.009, 0.0, 0.0], [0.0, 9.913, 0.0], [0.0, 0.0, 40.32]], "symbols": "Fe Ni Ni Ni Fe Ni Ni Ni Fe Ni Ni Ni Fe Ni Ni Ni Fe Ni Ni Ni Fe Ni Ni Ni Fe Ni Ni Ni Fe Ni Ni Ni Fe Ni Ni Ni Fe Ni Ni Ni Fe Ni Ni Ni Fe Ni Ni Ni Fe Ni Ni Ni Fe Ni Ni Ni Fe Ni Ni Ni Fe Ni Ni Ni Fe Ni Ni Ni Fe Ni Ni Ni Fe Ni Ni Ni Fe Ni Ni Ni Sb Mn Mn Sb Sb Mn Mn Sb Sb Mn Mn Sb Sb Mn Mn Sb Sb Mn Mn Sb Sb Mn Mn Sb Sb Mn Mn Sb Sb Mn Mn Sb Sb Mn Mn Sb Sb Mn Mn Sb Sb Mn Mn Sb Sb Mn Mn Sb", "substrate_atoms": 80, "positions_from_the_learned_potential_A": [[0.0, 2.48, 6.98], [0.0, 4.96, 6.98], [1.75, 3.72, 8.22], [1.75, 1.24, 8.22], [0.0, 0.0, 9.46], [0.0, 2.48, 9.46], [1.75, 1.24, 10.7], [1.75, 3.72, 10.7], [0.0, 2.48, 11.94], [0.0, 0.0, 11.94], [1.75, 3.72, 13.18], [1.75, 1.24, 13.18], [0.0, 0.0, 14.42], [0.0, 2.48, 14.42], [1.75, 1.24, 15.66], [1.75, 3.72, 15.66], [0.0, 2.48, 16.9], [0.0, 0.0, 16.9], [1.75, 3.72, 18.13], [1.75, 1.24, 18.13], [0.0, 7.43, 6.98], [0.0, 9.91, 6.98], [1.75, 8.67, 8.22], [1.75, 6.2, 8.22], [0.0, 4.96, 9.46], [0.0, 7.43, 9.46], [1.75, 6.2, 10.7], [1.75, 8.67, 10.7], [0.0, 7.43, 11.94], [0.0, 4.96, 11.94], [1.75, 8.67, 13.18], [1.75, 6.2, 13.18], [0.0, 4.96, 14.42], [0.0, 7.43, 14.42], [1.75, 6.2, 15.66], [1.75, 8.67, 15.66], [0.0, 7.43, 16.9], [0.0, 4.96, 16.9], [1.75, 8.67, 18.13], [1.75, 6.2, 18.13], [3.5, 2.48, 6.98], [3.5, 4.96, 6.98], [5.26, 3.72, 8.22], [5.26, 1.24, 8.22], [3.5, 0.0, 9.46], [3.5, 2.48, 9.46], [5.26, 1.24, 10.7], [5.26, 3.72, 10.7], [3.5, 2.48, 11.94], [3.5, 0.0, 11.94], [5.26, 3.72, 13.18], [5.26, 1.24, 13.18], [3.5, 0.0, 14.42], [3.5, 2.48, 14.42], [5.26, 1.24, 15.66], [5.26, 3.72, 15.66], [3.5, 2.48, 16.9], [3.5, 0.0, 16.9], [5.26, 3.72, 18.13], [5.26, 1.24, 18.13], [3.5, 7.43, 6.98], [3.5, 9.91, 6.98], [5.26, 8.67, 8.22], [5.26, 6.2, 8.22], [3.5, 4.96, 9.46], [3.5, 7.43, 9.46], [5.26, 6.2, 10.7], [5.26, 8.67, 10.7], [3.5, 7.43, 11.94], [3.5, 4.96, 11.94], [5.26, 8.67, 13.18], [5.26, 6.2, 13.18], [3.5, 4.96, 14.42], [3.5, 7.43, 14.42], [5.26, 6.2, 15.66], [5.26, 8.67, 15.66], [3.5, 7.43, 16.9], [3.5, 4.96, 16.9], [5.26, 8.67, 18.13], [5.26, 6.2, 18.13], [0.57, 3.31, 33.34], [0.57, 5.79, 32.13], [2.9, 4.14, 32.13], [5.24, 4.97, 30.92], [1.74, 4.97, 29.71], [1.74, 7.44, 28.51], [4.07, 5.79, 28.51], [4.07, 3.31, 27.3], [0.57, 3.31, 26.09], [0.57, 5.79, 24.88], [2.9, 4.14, 24.88], [5.24, 4.97, 23.68], [1.74, 4.97, 22.47], [6.41, 4.14, 21.26], [1.74, 2.49, 21.26], [4.07, 3.31, 20.05], [2.9, 6.62, 33.34], [2.9, 9.1, 32.13], [5.24, 7.44, 32.13], [0.57, 8.27, 30.92], [4.07, 8.27, 29.71], [4.07, 0.84, 28.51], [6.41, 9.1, 28.51], [6.41, 6.62, 27.3], [2.9, 6.62, 26.09], [2.9, 9.1, 24.88], [5.24, 7.44, 24.88], [0.57, 8.27, 23.68], [4.07, 8.27, 22.47], [1.74, 7.44, 21.26], [4.07, 5.79, 21.26], [6.41, 6.62, 20.05], [5.24, 0.01, 33.34], [5.24, 2.49, 32.13], [0.57, 0.84, 32.13], [2.9, 1.66, 30.92], [6.41, 1.66, 29.71], [6.41, 4.14, 28.51], [1.74, 2.49, 28.51], [1.74, 0.01, 27.3], [5.24, 0.01, 26.09], [5.24, 2.49, 24.88], [0.57, 0.84, 24.88], [2.9, 1.66, 23.68], [6.41, 1.66, 22.47], [4.07, 0.84, 21.26], [6.41, 9.1, 21.26], [1.74, 0.01, 20.05]], "relaxed_positions_A": [[0.0, 2.48, 6.98], [0.0, 4.96, 6.98], [1.75, 3.72, 8.22], [1.75, 1.24, 8.22], [0.0, 0.0, 9.46], [0.0, 2.48, 9.46], [1.75, 1.24, 10.7], [1.75, 3.72, 10.7], [0.0, 2.48, 11.94], [0.0, 0.0, 11.94], [1.75, 3.71, 13.17], [1.75, 1.24, 13.17], [-0.0, -0.01, 14.44], [0.0, 2.47, 14.42], [1.75, 1.24, 15.64], [1.76, 3.7, 15.65], [0.03, 2.5, 16.99], [0.0, 0.03, 16.91], [1.84, 3.71, 18.2], [1.8, 1.29, 18.07], [0.0, 7.43, 6.98], [0.0, 9.91, 6.98], [1.75, 8.67, 8.22], [1.75, 6.2, 8.22], [0.0, 4.96, 9.46], [0.0, 7.43, 9.46], [1.75, 6.2, 10.7], [1.75, 8.67, 10.7], [0.0, 7.43, 11.94], [0.0, 4.96, 11.94], [1.75, 8.68, 13.17], [1.76, 6.2, 13.17], [0.01, 4.96, 14.42], [-0.0, 7.44, 14.4], [1.74, 6.21, 15.65], [1.76, 8.68, 15.64], [-0.02, 7.46, 16.84], [0.07, 4.94, 16.87], [1.72, 8.62, 18.08], [1.66, 6.2, 18.2], [3.5, 2.48, 6.98], [3.5, 4.96, 6.98], [5.26, 3.72, 8.22], [5.26, 1.24, 8.22], [3.5, 0.0, 9.46], [3.5, 2.48, 9.46], [5.26, 1.24, 10.7], [5.26, 3.72, 10.7], [3.5, 2.48, 11.94], [3.5, 0.0, 11.94], [5.26, 3.72, 13.16], [5.26, 1.24, 13.18], [3.51, 0.01, 14.44], [3.51, 2.47, 14.39], [5.27, 1.24, 15.67], [5.26, 3.73, 15.58], [3.53, 2.46, 16.83], [3.5, -0.03, 16.91], [5.28, 3.79, 17.93], [5.25, 1.2, 18.17], [3.5, 7.43, 6.98], [3.5, 9.91, 6.98], [5.26, 8.67, 8.22], [5.26, 6.2, 8.22], [3.5, 4.96, 9.46], [3.5, 7.43, 9.46], [5.26, 6.2, 10.7], [5.26, 8.67, 10.7], [3.5, 7.43, 11.94], [3.5, 4.96, 11.94], [5.25, 8.68, 13.18], [5.25, 6.2, 13.16], [3.49, 4.95, 14.42], [3.5, 7.44, 14.42], [5.25, 6.19, 15.58], [5.24, 8.67, 15.67], [3.48, 7.42, 16.99], [3.44, 4.98, 16.87], [5.26, 8.72, 18.17], [5.23, 6.12, 17.92], [0.58, 3.3, 32.76], [0.58, 5.78, 31.55], [2.92, 4.13, 31.55], [5.26, 4.96, 30.34], [1.75, 4.96, 29.13], [1.75, 7.43, 27.93], [4.09, 5.78, 27.93], [4.09, 3.3, 26.72], [0.58, 3.3, 25.51], [0.55, 5.73, 24.3], [2.96, 4.18, 24.3], [5.26, 4.96, 22.96], [1.75, 4.96, 21.88], [6.92, 4.34, 19.6], [1.63, 2.52, 20.81], [3.9, 2.83, 19.57], [2.92, 6.61, 32.76], [2.92, 9.09, 31.55], [5.26, 7.43, 31.55], [0.58, 8.26, 30.34], [4.09, 8.26, 29.13], [4.09, 0.83, 27.93], [6.42, 9.09, 27.93], [6.42, 6.61, 26.72], [2.92, 6.61, 25.51], [2.95, 9.09, 24.33], [5.26, 7.37, 24.34], [0.62, 8.24, 23.2], [4.17, 8.06, 21.95], [1.87, 7.4, 20.8], [3.58, 5.58, 19.59], [6.61, 7.08, 19.58], [5.26, 0.0, 32.76], [5.26, 2.48, 31.55], [0.58, 0.83, 31.55], [2.92, 1.65, 30.34], [6.42, 1.65, 29.13], [6.42, 4.13, 27.93], [1.75, 2.48, 27.93], [1.75, 0.0, 26.72], [5.26, 0.0, 25.51], [5.25, 2.54, 24.34], [0.55, 0.83, 24.32], [2.89, 1.67, 23.2], [6.33, 1.85, 21.94], [4.12, 0.67, 20.97], [6.38, 9.24, 20.99], [1.73, 0.0, 20.12]], "largest_force_eV_per_A": 0.072}, "notes_on_the_results": {"warnings": ["The joined cell has rearranged, moving an atom of Mn in MnSb by 1.2 Å, and another search could end elsewhere."]}, "run_times": ["structure search with the learned potential PET-MAD and D3 (128 atoms): 111 s on 16 vCPUs (AMD EPYC).", "r²SCAN+rVV10 relaxation of a slab in our DFT code, 7 runs (48 to 128 atoms): 110 to 3,720 s each on 16 vCPUs (AMD EPYC, Intel Xeon).", "r²SCAN+rVV10 single point of a slab in our DFT code, 2 runs (128 atoms): 1,077 to 1,754 s each on 60 vCPUs (Intel Xeon).", "r²SCAN+rVV10 single point of a slab in our DFT code, 3 runs (48 to 80 atoms): 95 to 335 s each on 16 vCPUs (AMD EPYC, Intel Xeon)."]}